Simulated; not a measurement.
{"formula": "Ti3V3Pd2", "space_group": "Pmm2", "property": "relaxed structure and formation energy", "method": {"name": "r²SCAN", "program": "dft", "known_error": "On magnetic metals in our tests, it missed measured formation enthalpies by 0.08 eV per atom and volumes by 2% on average. Its competing phases and elements may have used any of our builds. Put on one zero, their energies agreed within 0.13 meV per atom in nine of ten, but about one magnetic run in fifty ended in another state."}, "notes": ["A learned potential took the relaxation's first steps, and DFT finished it. No distortion of lower symmetry was looked for, except any that an order of spins or orbitals brings, so the crystal may be unstable against one.", "The hull is built from a list of measured and predicted phases of these elements, in the same method. Most of those were relaxed by a learned potential and then loosely by DFT, which in a few left the potential's cell as it was.", "In our tests the cohesive energies of 22 transition metals missed by 0.4 eV per atom on average, and a compound carries its elements' errors in proportion.", "The states at the Fermi level are averaged over about 0.1 eV.", "A label such as Ti1 counts that element's sites, in the structure's order.", "The formation energy is relative to ω-Ti (lower in r²SCAN than its usual form), bcc V and fcc Pd (ferromagnetic in r²SCAN, unlike the real metal; the moments lower that metal by about 10 meV per Pd atom).", "Our list of phases has no other structure of this formula, so none was compared.", "r²SCAN can give a metal moments that are too large, or that the real one lacks, and can choose the wrong order."], "structure": {"cell": {"a": 4.9, "b": 4.929, "c": 4.93}, "sites": [["Ti", "1a", 0, 0, 0], ["Ti", "2h", 0.5, 0.2522, 0.2616], ["V", "1a", 0, 0, 0.5086], ["V", "2f", 0.2483, 0.5, 0.7545], ["Pd", "1b", 0, 0.5, 0.2551], ["Pd", "1c", 0.5, 0, 0.7605]], "relaxed_in": "r²SCAN", "before_relaxation": {"source": "a calculated one from the Open Quantum Materials Database", "space_group": "Pmm2", "cell": {"a": 4.882, "b": 4.925, "c": 4.897}, "sites": [["Ti", "1a", 0, 0, 0], ["Ti", "2h", 0.5, 0.252, 0.2553], ["V", "1a", 0, 0, 0.5065], ["V", "2f", 0.2491, 0.5, 0.7517], ["Pd", "1b", 0, 0.5, 0.2542], ["Pd", "1c", 0.5, 0, 0.753]]}}, "values": {"formation_energy_eV_per_atom": -0.256, "energy_above_hull_meV_per_atom": 65, "cohesive_energy_eV_per_atom": 4.79, "band_gap_eV": 0.0, "states_at_fermi_level_per_eV_per_atom": 0.68, "unenhanced_sommerfeld_coefficient_mJ_per_K2_per_mol_of_atoms": 1.6, "density_g_per_cm3": 7.1, "volume_Å3_per_atom": 14.88, "magnetic_order": "antiferromagnetic", "kind_of_order_is_decided_in_this_method": true, "net_moment_μB_per_formula_unit": 0.0, "dimensions_of_bonding": 3, "is_polar": true, "nearest_neighbours_Å": {"Ti–V": 2.42, "V–V": 2.43, "Ti–Ti": 2.44, "Ti–Pd": 2.72}, "neighbours": {"Ti1": "6 V (1 at 2.42, 1 at 2.51 and 4 at 3.00 Å), 4 Pd (2 at 2.72 and 2 at 2.77 Å) and 4 Ti at 3.03 Å", "Ti2": "4 Ti (1 at 2.44, 1 at 2.49 and 2 at 3.03 Å), 4 Pd (2 at 2.74, 1 at 2.76 and 1 at 2.77 Å) and 6 V (2 at 2.99, 2 at 3.00 and 2 at 3.04 Å)", "V1": "6 Ti (1 at 2.42, 1 at 2.51 and 4 at 3.00 Å), 4 Pd (2 at 2.75 and 2 at 2.76 Å) and 4 V at 3.00 Å", "V2": "4 V (1 at 2.43, 1 at 2.47 and 2 at 3.00 Å), 4 Pd (2 at 2.75 and 2 at 2.76 Å) and 6 Ti (2 at 2.99, 2 at 3.00 and 2 at 3.04 Å)", "Pd1": "6 Ti (4 at 2.74 and 2 at 2.77 Å) and 6 V (4 at 2.75 and 2 at 2.76 Å) [icosahedron]", "Pd2": "6 Ti (2 at 2.72, 2 at 2.76 and 2 at 2.77 Å) and 6 V (2 at 2.75 and 4 at 2.76 Å) [icosahedron]"}, "lowest_mixture_of_other_formulas": [{"formula": "Ti2V2Pd", "space_group": "I4/mmm", "share_of_atoms": 0.812, "formation_energy_eV_per_atom": -0.288, "structure_is_by_analogy": true}, {"formula": "Ti3Pd5", "space_group": "P4/mmm", "share_of_atoms": 0.134, "formation_energy_eV_per_atom": -0.63, "structure_is_from": "the Materials Project"}, {"formula": "V13Pd", "space_group": "P-1", "share_of_atoms": 0.054, "formation_energy_eV_per_atom": -0.068, "structure_is_from": "our own calculations"}], "energy_above_that_mixture_meV_per_atom": 65}, "run_times": {"relaxation_and_ground_state": ["The learned potential PET-OMat, first guess at the structure, which DFT may not use (8 atoms): 7 s on 4 vCPUs (Intel Xeon).", "r²SCAN single point, 7 runs (8 atoms): from 25 s (360 k-points, light settings) to 72 s (360 k-points, spin-polarised, light settings) on 4 vCPUs (Intel Xeon), summing to 6.1 min.", "r²SCAN single point, 10 runs (spin-polarised): from 13 s (16 atoms, 192 k-points, light settings) to 98 s (16 atoms, 350 k-points) on 16 vCPUs, summing to 6.7 min.", "r²SCAN relaxation, 5 runs (spin-polarised): from 34 s (8 atoms, 686 k-points, 5 steps) to 2.8 min (16 atoms, 180 k-points, 6 steps) on 16 vCPUs, summing to 6.3 min.", "r²SCAN single point with band energies (16 atoms, 350 k-points, bands at 171 k-points, spin-polarised): 2.3 min on 16 vCPUs (Intel Xeon).", "Together these used 4.5 vCPU-hours."]}}